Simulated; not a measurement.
{"formula": "TiBiH", "space_group": "P4/nmm", "property": "band gap", "method": {"name": "HSE06, without phonons or spin–orbit coupling", "program": "dft", "known_error": "In our tests HSE06 closed several narrow gaps, of up to 0.3 eV, and an optical one of 0.75 eV. A zero can also be false where the real crystal has a lower symmetry."}, "caution": "The crystal's structure or ground state is in some doubt; see the notes after the results.", "structure": {"origin_choice": 2, "cell": {"a": 3.515, "c": 8.173}, "sites": [["Ti", "2c", 0.25, 0.25, 0.0878], ["Bi", "2c", 0.25, 0.25, 0.6963], ["H", "2a", 0.75, 0.25, 0]], "relaxed_in": "r²SCAN+rVV10", "starting_structure": "a calculated one from the Open Quantum Materials Database"}, "values": {"band_gap_eV": 0.0, "sizes_of_the_largest_moments_within_atomic_spheres_μB": {"Ti": 0.17}}, "ground_state": {"method": "r²SCAN+rVV10", "program": "dft", "energy_above_hull_meV_per_atom": 5, "band_gap_eV": 0.0, "band_gap_with_spin_orbit_eV": 0.0, "magnetic_order": "ferromagnetic", "kind_of_order_is_decided_in_this_method": false}, "notes_on_the_results": {"notes": ["Neither spin has a gap at the Fermi level in HSE06.", "The remaining notes are on the crystal's structure and ground state.", "The magnetic order is undecided, since the lowest states are too close to rank with confidence. DFT often gives a metal weak moments that the real one lacks, so this one's may not be real."]}, "run_times": {"this_property": ["HSE06 single point with band energies, 2 runs (6 atoms, 144 k-points, bands at 5 k-points, spin-polarised): 23 to 61 s each on 16 vCPUs (Intel Xeon).", "PBEsol+U single point, 4 runs (6 atoms, 32 k-points, spin-polarised): 6 to 9 s each on 4 vCPUs (Intel Xeon), summing to 29 s.", "PBEsol+U search for the lowest filling of the orbitals (6 atoms, 32 k-points, spin-polarised, light settings): 45 s on 4 vCPUs (Intel Xeon).", "PBEsol+U single point, 2 runs (6 atoms, 32 k-points, spin-polarised): 8 s each on 4 vCPUs (Intel Xeon).", "Together these used 28 vCPU-minutes."]}}